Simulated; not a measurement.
{"formula": "CrS2", "space_group": "P6_3/mmc", "property": "refractive index and optical absorption", "method": {"name": "r²SCAN+rVV10 by independent particles, moved to HSE06's gap, without excitons, local fields, phonons or spin–orbit coupling", "program": "dft", "known_error": "We have no test on magnets, and in our tests on 54 other crystals with direct gaps over 1.2 eV, it missed the refractive index measured below the gap by 3% on average."}, "notes": ["In a magnet one shift for all transitions is crude, and those within an ion's own shell, which colour many such crystals, are missing. Its magnetic order, with its orbitals, has less symmetry than the given structure, and so adds to any difference between polarisations. Domains, or warmth, would average that part out. Local fields would lower the index and the absorption most for light polarised perpendicular to its layers. In our tests on four layered semiconductors, that index less the one within the layers was 0.2 to 0.6 too high, so a large birefringence may be half the real one, and a small one many times too small or of the wrong sign.", "HSE06 can open a false gap in a magnetic chalcogenide, pnictide or intermetallic compound of V, Cr, Fe, Co or Ni that is really a metal, or make a real gap far too wide: in one of our tests three times the measured one.", "The onsets share the error of HSE06's gap. In our tests on 44 magnetic insulators of 3d metals, HSE06 missed the measured gap, mostly an edge of absorption, by 0.7 eV on average, and was usually too wide.", "The remaining notes are on the crystal's structure and ground state.", "Without a U, the gap in r²SCAN+rVV10 of a compound with moments on an open d shell can be several times too narrow.", "r²SCAN+rVV10 can choose the wrong magnetic order, or give one to a crystal that really has none."], "caution": "Some of these results are doubtful; see the notes after them.", "values": {"refractive_index_at_long_wavelengths": 3.99, "electronic_permittivity": 15.9, "refractive_index_at_589_nm": 4.07, "refractive_index_at_589_nm_by_polarisation": {"across c": 4.35, "along c": 3.44}, "birefringence_at_long_wavelengths": 1.456, "birefringence_at_589_nm": 1.21, "abbe_number": null, "onset_of_direct_absorption_at_1_per_μm_eV": 1.13, "onset_above_band_gap_eV": 0.12, "onset_of_direct_absorption_at_10_per_μm_eV": 1.17, "direct_absorption_at_589_nm_per_μm": 8.5, "efficiency_of_an_ideal_solar_cell_0.5_μm_thick_by_direct_absorption_percent": 28.6}, "structure": {"cell": {"a": 3.108, "c": 12.151}, "sites": [["Cr", "2c", "1/3", "2/3", 0.25], ["S", "4f", "1/3", "2/3", 0.6304]], "relaxed_in": "r²SCAN+rVV10", "starting_structure": "a guess, made by putting other elements into a known structure and scaling its cell"}, "ground_state": {"method": "r²SCAN+rVV10", "program": "dft", "energy_above_hull_meV_per_atom": 177, "magnetic_order": "antiferromagnetic"}, "notes_on_the_results": {"notes": ["Every transition is moved up by 0.32 eV, which makes the least direct gap 1.13 eV, as in HSE06. The band gap in HSE06 is 1.01 eV, and without phonons nothing is absorbed between the two.", "The transition across r²SCAN+rVV10's least direct gap is weak: its Kane energy 2|p|²/m is 0.16 eV, as a mean over polarisations (0.24 across c and 0.00 along c). The first transition at that point whose mean Kane energy is 1 eV or more lies 1.73 eV higher. But absorption is strong just above that gap, so the transition across the least direct gap doesn't describe the edge.", "Some polarisation reaches 1 per μm at 1.13 eV, and at 1.26 eV all of them do, a spread of 0.13 eV. By axis, it is first reached at 1.13 eV across c and 1.26 eV along c.", "Up to 8 eV, the mean ε₂, smoothed by 0.1 eV, has peaks of 20 at 1.3 eV, 14 at 2.4 eV and 15 at 4.3 eV.", "Light of 589 nm lies above the direct gap, so the index there is the real part of a complex one, which we haven't tested and which can change fast with the wavelength. The mean index doesn't rise from 656 nm to 486, where it is 3.32 and 3.17, so it has no Abbe number.", "Sunlight (AM1.5G) offers 47.6 mA/cm² above the band gap of 1.01 eV, of which a film 500 nm thick on a mirror, with no reflection at its front, absorbs 43.3 by direct transitions. With only the radiative loss of a perfect absorber with that gap, a film's efficiency would be 28.6%.", "The order of its spins splits polarisations that the given structure makes alike, so the spread of the onsets is unsure, and the birefringence may owe something to that order.", "The remaining notes are on the crystal's structure and ground state.", "Another structure of this formula, one from the Materials Project in space group P-3m1, lies 56 meV per atom below the crystal.", "A non-collinear magnetic order, of which none was calculated, is likely to be lower.", "In its magnetic order, a distortion strains the crystal by up to 0.4%, which is averaged out in the structure that is given."]}, "run_times": {"this_property": ["HSE06 single point with band energies (24 atoms, 18 k-points, bands at 8 k-points, spin-polarised): 52 s on 16 vCPUs (AMD EPYC).", "PBEsol+U single point, 4 runs (24 atoms, 8 k-points, spin-polarised): 10 to 14 s each on 4 vCPUs (Intel Xeon), summing to 49 s.", "PBEsol+U search for the lowest filling of the orbitals (24 atoms, 8 k-points, spin-polarised, light settings): 37 s on 4 vCPUs (Intel Xeon).", "HSE06 single point (24 atoms, 18 k-points, spin-polarised): 2.2 min on 16 vCPUs (Intel Xeon).", "r²SCAN+rVV10 single point with independent-particle optics (24 atoms, 108 k-points, 226 bands, k·p interpolation between the k-points, spin-polarised): 65 s on 16 vCPUs (AMD EPYC).", "r²SCAN+rVV10 single point with independent-particle optics (24 atoms, 108 k-points, 1 k-point for the optics, 73 empty bands, spin-polarised): 56 s on 16 vCPUs (Intel Xeon).", "Together these used 87 vCPU-minutes."]}}